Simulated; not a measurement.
{"formula": "BaMg2Hf2O7", "space_group": "I4/mmm", "property": "elastic stiffness", "method": {"name": "r²SCAN, from the stresses under strains of about 1% with the atoms relaxed, at 0 K", "program": "dft", "known_error": "In our tests of r²SCAN on semiconductors and insulators without moments, the bulk modulus was typically 6% from the measured one (167 crystals), and the shear modulus 4%, mostly too high (57)."}, "notes": ["The constants are the independent ones, in Voigt's notation, with x along a and y in the plane of a and b.", "The first three moduli are a polycrystal's, as Hill's means of Reuss's and Voigt's bounds, and they give the sound speeds and the Debye temperature. The hydrostatic bulk modulus is a single crystal's, in the limit of zero pressure. The minimum conductivity is Cahill's estimate of what vibrations alone would carry in the same solid fully disordered, at high temperature, and isn't the crystal's.", "An elastically stable crystal can still have unstable vibrations.", "The values leave out spin–orbit coupling.", "The remaining notes are on the crystal's structure and ground state.", "The gap in r²SCAN is typically 20 to 30% too narrow, by our tests."], "values": {"bulk_modulus_GPa": 163, "shear_modulus_GPa": 103, "young_modulus_GPa": 254, "poisson_ratio": 0.24, "elastically_stable": true, "elastic_constants_GPa": {"C11": 350, "C12": 105, "C13": 83.1, "C33": 249, "C44": 93.0, "C66": 105}, "density_g_per_cm3": 7.16, "hydrostatic_bulk_modulus_GPa": 160, "bulk_modulus_bounds_GPa": [160, 166], "shear_modulus_bounds_GPa": [102, 103], "universal_anisotropy_index": 0.12, "bulk_over_shear_modulus": 1.59, "young_moduli_along_x_y_z_GPa": [303, 303, 218], "linear_compressibilities_along_x_y_z_per_TPa": [1.67, 1.67, 2.91], "longitudinal_sound_speed_km_per_s": 6.47, "transverse_sound_speed_km_per_s": 3.78, "mean_sound_speed_km_per_s": 4.2, "debye_temperature_K": 536, "minimum_lattice_thermal_conductivity_W_per_m_K": 1.4}, "structure": {"cell": {"a": 4.163, "c": 17.52}, "sites": [["Ba", "2a", 0, 0, 0], ["Mg", "4d", 0, 0.5, 0.25], ["Hf", "4e", 0, 0, 0.3823], ["O", "2b", 0, 0, 0.5], ["O", "4e", 0, 0, 0.2631], ["O", "8g", 0, 0.5, 0.1223]], "relaxed_in": "r²SCAN", "starting_structure": "a calculated one from the Alexandria database"}, "ground_state": {"method": "r²SCAN", "program": "dft", "energy_above_hull_meV_per_atom": 54, "magnetic_order": "none"}, "run_times": {"this_property": ["r²SCAN relaxation in a fixed cell for the elastic constants, 4 runs (12 atoms, 147 k-points, 5 steps): 9 to 13 s each on 16 vCPUs (AMD EPYC), summing to 44 s.", "r²SCAN relaxation in a fixed cell for the elastic constants (12 atoms, 147 k-points, 2 steps): 11 s on 4 vCPUs (AMD EPYC).", "Together these used 12 vCPU-minutes."]}}